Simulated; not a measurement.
{"material": "amorphous Si₅₈C₄₂ at 2.481 g/cm³", "nominal_atomic_percent": {"C": 42.0, "Si": 58.0}, "how_its_cells_were_made": "Learned potentials (NEPs) cooled 6 melts of about 100 atoms (starting temperature 3400 to 3700 K) at 7.6 to 130 K/ps, at the stated density. Of several coolings of each, the amorphous one of lowest energy was annealed by the learned potential PET-MAD. The amorphous ones were 2 from NEP89 and 4 from the NEP fitted to PBEsol. VASP, in r²SCAN+rVV10 without spin, then relaxed each glass's atoms at 0 K. Springs hindered gas molecules from forming while it was hot. The density is an input. So fast a quench leaves far more dangling bonds than a real film has, and the composition may really crystallise or unmix.", "cell": "Number 4 of 6. One cell's values scatter about the glass's.", "atoms_in_the_cell": {"C": 42, "Si": 58}, "structure": {"method": "A learned potential's quench, last relaxed in r²SCAN+rVV10 by our DFT code.", "cubic_cell_side_angstrom": 11.261, "positions_angstrom": {"C": [[0.05, 10.89, 2.18], [1.59, 0.61, 10.7], [9.15, 1.69, 1.36], [0.91, 2.85, 1.42], [1.29, 8.53, 3.98], [5.45, 7.51, 5.34], [9.45, 4.64, 1.87], [0.73, 5.5, 11.21], [2.58, 3.48, 9.92], [9.53, 9.01, 4.36], [2.25, 8.3, 9.28], [10.8, 3.21, 10.4], [2.77, 8.85, 6.71], [4.87, 1.53, 4.58], [8.0, 0.32, 3.71], [8.11, 7.7, 7.08], [2.86, 6.76, 2.35], [4.09, 3.31, 0.99], [10.87, 2.06, 3.89], [3.88, 9.72, 3.83], [3.51, 3.94, 3.56], [8.71, 6.14, 4.76], [2.7, 9.59, 0.95], [10.9, 9.4, 10.84], [0.97, 10.93, 5.25], [9.5, 0.82, 6.37], [2.54, 1.01, 2.77], [11.18, 7.24, 6.55], [1.74, 2.72, 5.42], [2.62, 6.16, 5.47], [11.25, 10.08, 8.18], [10.11, 3.98, 6.09], [0.46, 5.4, 3.94], [4.1, 6.19, 7.84], [1.02, 4.65, 7.84], [3.77, 6.2, 11.06], [5.67, 4.23, 9.62], [3.98, 3.58, 6.99], [6.72, 3.75, 1.71], [5.75, 7.81, 2.28], [8.02, 2.9, 4.35], [7.06, 5.04, 6.8]], "Si": [[10.88, 1.56, 2.15], [3.17, 0.33, 9.6], [3.38, 9.61, 8.34], [10.69, 5.45, 7.2], [11.05, 11.11, 6.66], [11.25, 9.86, 3.9], [5.43, 8.94, 9.39], [8.36, 3.16, 2.42], [9.48, 7.64, 5.75], [9.47, 8.06, 2.67], [1.27, 1.27, 4.36], [3.92, 7.27, 6.27], [9.18, 3.21, 9.29], [5.37, 4.67, 7.78], [2.48, 5.5, 3.71], [0.17, 3.7, 4.74], [10.07, 9.8, 1.25], [1.33, 2.43, 10.9], [2.74, 5.12, 7.05], [7.41, 4.82, 9.91], [1.05, 4.54, 9.69], [5.69, 2.49, 0.76], [7.39, 7.31, 1.9], [2.06, 6.52, 0.61], [8.18, 0.12, 1.83], [5.55, 8.71, 3.97], [6.98, 6.71, 5.84], [9.93, 9.11, 9.22], [1.17, 2.71, 7.24], [4.96, 4.35, 2.31], [1.15, 8.46, 7.71], [8.37, 4.41, 5.48], [9.99, 5.87, 3.22], [1.51, 8.62, 11.0], [9.26, 1.47, 4.6], [3.15, 2.47, 8.42], [0.98, 6.92, 5.03], [7.68, 9.2, 8.15], [7.8, 9.93, 4.56], [2.7, 2.8, 2.18], [8.34, 5.99, 8.01], [1.77, 11.16, 1.37], [2.41, 9.63, 5.1], [3.68, 2.91, 5.19], [0.06, 11.06, 9.99], [10.98, 4.24, 0.76], [4.56, 6.54, 1.59], [6.68, 1.51, 4.64], [2.72, 8.61, 2.68], [7.81, 5.19, 0.95], [4.07, 4.35, 10.68], [3.88, 7.14, 9.43], [4.37, 10.24, 11.2], [5.79, 0.21, 1.37], [9.67, 1.6, 10.76], [10.05, 2.45, 7.23], [7.76, 11.18, 6.6], [4.22, 0.3, 3.35]]}}, "density": {"method": "It's an input.", "g_per_cm3": 2.48}, "pressure": {"method": "The static pressure at that density, in r²SCAN+rVV10 by our DFT code.", "known_error": "It was within 1.5 GPa of VASP's in 19 films. It depends on the quench, and isn't a prediction of a deposited film's stress.", "gpa": -7.8}, "thermal_conductivity": {"method": "Calculated by the harmonic theory of Allen and Feldman, in r²SCAN+rVV10 without spin, by our plane-wave PAW DFT code. That relaxed the cell's atoms again at its volume, to 0.003 eV/Å, and found its force constants by perturbation theory, at 500 eV and the k-point (¼, ¼, ¼). They were interpolated to 4×4×4 wavevectors. The long-ranged forces of the Born charges are left out in this cell, where the filled and empty levels at that k-point, which may be a defect's, lie within 0.5 eV, and the levels there are smeared by 0.05 eV. A mode's diffusivity sums its couplings to the others by the heat flux, and we gave that sum's delta function a Gaussian's standard deviation of 1.5 meV, which is four spacings of the lower half of the modes. The modes have Bose–Einstein statistics, and the structure is frozen at every temperature. Anharmonicity, the long free paths of sound waves, any electrons' heat and a film's interfaces are left out.", "known_error": "It failed its check, and can read far too low. For 17 films of silicon nitride, silicon and carbon at room temperature, it gave a median 0.7 of the measured value, and 0.4 to 1.0 for eight in ten. It told them apart no better than one constant does. Hydrogenated silicon came out at a third of the measured value, and a bulk diamond-like carbon at under a tenth. Three carbon films read 0.8 to 1.5 at room temperature, and 0.4 to 0.9 at 100 K.", "cautions": ["Some of these results are doubtful; see the notes after them."], "at_300_k_w_per_m_k": 1.03, "along_x_y_and_z_at_300_k_w_per_m_k": [1.06, 0.981, 1.05], "by_temperature_w_per_m_k": {"100 K": 0.447, "150 K": 0.687, "200 K": 0.849, "250 K": 0.956, "300 K": 1.03, "400 K": 1.11, "500 K": 1.16, "600 K": 1.19}, "notes_on_the_results": {"cautions": ["In this cell, halving or doubling the Gaussian changes the value at 100 K by 18%."]}}, "run_times": ["r²SCAN+rVV10 relaxation, perturbation theory and Allen–Feldman sums in our DFT code (100 atoms): 530 s on 16 vCPUs (AMD EPYC)."]}